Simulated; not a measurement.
{"formula": "Bi3TaO7", "space_group": "P-1", "property": "electronic permittivity and Born charges", "method": {"name": "HSE06 perturbation theory, with the ions held, on the structure from r²SCAN", "program": "dft", "known_error": "In our tests of HSE06 on 19 crystals without moments, the electronic permittivity was typically 2% from the measured one, and at worst 35% too low."}, "notes": ["Those differ slightly, which adds to the error of any difference between the runs, and can by itself fail a check.", "The indices and the reflectance, at normal incidence, hold well below the gap and above the vibrations, and the polarisability is by Clausius and Mossotti's relation. A single permittivity is a mean over directions, and the single index and the reflectance follow from the mean electronic permittivity. The principal indices are listed lowest first, and the birefringence is their spread.", "Tensors have x along a and y in the plane of a and b, and a Born tensor is that of the atom at its site's listed position, with a row for each direction of the field. An element's sites are numbered in the structure's order.", "The structure's stability wasn't tested in HSE06.", "The values leave out spin–orbit coupling.", "The remaining notes are on the crystal's structure and ground state.", "With spin–orbit coupling a gap in r²SCAN is usually too narrow, so it needn't be nearer the real one than the gap without."], "caution": "Some of these results are doubtful; see the notes after them.", "values": {"electronic_permittivity": 5.39, "refractive_index": 2.32, "principal_refractive_indices": [2.296, 2.325, 2.345], "birefringence": 0.049, "reflectance_below_the_gap": 0.158, "electronic_polarisability_Å3_per_formula_unit": 23.3, "electronic_permittivity_tensor": [[5.35, -0.09, -0.05], [-0.09, 5.39, 0.02], [-0.05, 0.02, 5.44]], "born_charges_e": [{"site": "Bi1", "mean": 4.27, "tensor": [[4.14, -0.2, 0.07], [-0.49, 3.69, 0.25], [-0.02, 0.24, 4.98]]}, {"site": "Bi2", "mean": 4.32, "tensor": [[3.98, -0.59, 0.14], [-0.76, 4.23, 0.46], [0.36, 0.46, 4.77]]}, {"site": "Bi3", "mean": 4.86, "tensor": [[4.61, 0.3, -0.48], [0.3, 5.1, -0.04], [-0.34, 0, 4.87]]}, {"site": "Ta1", "mean": 7.86, "tensor": [[8.51, -0.78, 0.05], [-0.17, 7.94, 0.36], [-0.04, 0.11, 7.13]]}, {"site": "Ta2", "mean": 7.95, "tensor": [[8.37, -0.45, 0.19], [0.1, 7.6, -0.42], [-0.35, -0.19, 7.88]]}, {"site": "O1", "mean": -3.29, "tensor": [[-2.17, 0.57, -0.19], [0.31, -2.57, -0.93], [-0.2, -0.88, -5.14]]}, {"site": "O2", "mean": -3.06, "tensor": [[-1.77, 1.02, -0.57], [0.51, -3.72, 0.88], [-0.41, 1.27, -3.67]]}, {"site": "O3", "mean": -3.07, "tensor": [[-1.91, 0.82, -0.03], [0.51, -4.72, -0.21], [0.12, -0.57, -2.6]]}, {"site": "O4", "mean": -3.2, "tensor": [[-4.89, 0.21, 1.01], [0.1, -1.91, -0.41], [1.45, -0.58, -2.79]]}, {"site": "O5", "mean": -3.12, "tensor": [[-4.92, -0.41, -0.48], [-0.46, -1.63, -0.42], [-0.82, -0.28, -2.8]]}, {"site": "O6", "mean": -2.78, "tensor": [[-2.55, -0.66, 0.04], [-0.16, -3.25, 0.72], [-0.39, 0.61, -2.56]]}, {"site": "O7", "mean": -2.84, "tensor": [[-2.95, -0.45, 0.37], [0.16, -3.0, -0.27], [0.44, -0.24, -2.56]]}]}, "structure": {"cell": {"a": 6.668, "b": 6.979, "c": 7.626, "alpha": 73.2, "beta": 88.99, "gamma": 75.71}, "sites": [["Bi", "2i", 0.2596, 0.4903, 0.3798], ["Bi", "2i", 0.267, 0.5361, 0.8718], ["Bi", "2i", 0.4866, 0.0135, 0.7562], ["Ta", "1a", 0, 0, 0], ["Ta", "1b", 0, 0, 0.5], ["O", "2i", 0.0894, 0.9333, 0.7672], ["O", "2i", 0.1055, 0.6987, 0.1249], ["O", "2i", 0.1008, 0.6979, 0.5294], ["O", "2i", 0.2748, 0.0418, 0.4347], ["O", "2i", 0.2743, 0.0522, 0.0319], ["O", "2i", 0.4734, 0.3346, 0.1298], ["O", "2i", 0.4743, 0.3807, 0.689]], "relaxed_in": "r²SCAN", "starting_structure": "a guess, made by putting other elements into another crystal's structure, and relaxing or resizing it with learned potentials"}, "ground_state": {"method": "r²SCAN", "program": "dft", "energy_above_hull_meV_per_atom": 0, "magnetic_order": "none"}, "notes_on_the_results": {"notes": ["The field's k-mesh was a little too coarse. So HSE06's response is corrected by two thirds of the change that r²SCAN shows from that mesh to a converged one, since HSE06's electronic permittivity changed by about that share in our tests. Uncorrected, the mean electronic permittivity is 5.29.", "The remaining notes are on the crystal's structure and ground state.", "Learned potentials relaxed some other structures of this formula and put them higher, and DFT didn't calculate them, so one may still be lower.", "Without spin–orbit coupling, a wide gap in r²SCAN of an oxide of Bi is typically within about 10% of the measured edge of absorption."]}, "run_times": {"this_property": ["HSE06 single point (22 atoms, 12 k-points): 24 s on 16 vCPUs (AMD EPYC).", "HSE06 DFPT permittivity and Born charges with their ground state (22 atoms, 12 k-points): 22 min on 16 vCPUs (AMD EPYC).", "r²SCAN DFPT permittivity and Born charges with their ground state (22 atoms, 12 k-points): 75 s on 16 vCPUs (AMD EPYC).", "r²SCAN DFPT permittivity and Born charges with their ground state (22 atoms, 36 k-points, further k-points of its own for the field's response): 31 s on 16 vCPUs (AMD EPYC).", "Together these used 6.5 vCPU-hours."]}}